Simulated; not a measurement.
{"formula": "UBiSb", "space_group": "P4/nmm", "property": "altermagnetism and spin splitting", "method": {"name": "r²SCAN+rVV10", "program": "dft", "known_error": "Its classing of a given order agreed with a second analysis for all 137 antiferromagnets in our tests, so it is as sure as the calculated order and structure."}, "notes": ["These values belong to the calculated collinear order, which may well not be the real one, and another order would have others.", "In the calculated order, spins are opposed in half of the U–U pairs at 4.42 Å and in half at 4.85 Å. The real crystal's pattern can be another.", "The values leave out spin–orbit coupling.", "The remaining notes are on the crystal's structure and ground state.", "A partly filled 5f shell has several states in r²SCAN, and a calculation can end in one that is up to 0.1 eV per atom above the lowest, with another gap and another ranking of the magnetic orders. In our tests, r²SCAN's volumes for metals with moments on uranium ran from 4% too small to 7% too large.", "The moments on uranium are the spins alone, without the orbital moment, which opposes the spin and is usually as large or larger. The real moments on uranium, and their order, may be quite different, and in many such metals they vanish.", "DFT can miss strong correlation in the 5f bands of uranium, so the real states at the Fermi level may be quite different.", "r²SCAN+rVV10 can give a metal moments that are too large, or that the real one lacks, and can choose the wrong order."], "caution": "The crystal's structure or ground state is in some doubt; see the notes after the results.", "values": {"is_altermagnet": false, "largest_spin_moment_within_a_sphere_μB": 2.4}, "structure": {"origin_choice": 2, "cell": {"a": 4.417, "c": 8.979}, "sites": [["U", "2c", 0.25, 0.25, 0.2932], ["Bi", "2a", 0.75, 0.25, 0], ["Sb", "2c", 0.25, 0.25, 0.6439]], "relaxed_in": "r²SCAN+rVV10", "starting_structure": "a calculated one from the Materials Project"}, "ground_state": {"method": "r²SCAN+rVV10", "program": "dft", "energy_above_hull_meV_per_atom": 22, "magnetic_order": "antiferromagnetic"}, "notes_on_the_results": {"notes": ["It isn't an altermagnet, since a translation takes one spin's atoms to the other's, which makes the two spins' bands the same at every k-point. None of the orders that were searched is one.", "The remaining notes are on the crystal's structure and ground state.", "In its magnetic order, a distortion strains the crystal by up to 1.5% and shifts atoms by up to 0.03 Å, which is averaged out in the structure that is given."]}}